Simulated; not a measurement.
{"formula": "KIrIn3", "space_group": "Pm-3m", "property": "plasma frequency and Fermi velocity", "method": {"name": "r²SCAN", "program": "The DFT code and BoltzTraP2 26.3.1", "known_error": "In our tests on 28 metals, its plasma frequencies missed the measured ones by 13% in the median and were mostly too high, most of all in the magnets Fe and FeSn, at 1.7 and 2.6 times the measured."}, "notes": ["BoltzTraP2 interpolated the bands from 385 irreducible k-points. The sums over the Fermi surface are at 300 K, without spin–orbit coupling. The plasma frequency is Drude's, unscreened. All electrons are taken to have one mean free path λ, which isn't calculated. Correlations that make electrons heavier are left out."], "structure": {"cell": {"a": 5.206}, "sites": [["K", "1a", 0, 0, 0], ["Ir", "1b", 0.5, 0.5, 0.5], ["In", "3c", 0, 0.5, 0.5]], "relaxed_in": "r²SCAN", "starting_structure": "a calculated one from the Open Quantum Materials Database"}, "values": {"plasma_frequency_eV": 2.82, "rms_fermi_velocity_1e5_m_per_s": 3.78, "resistivity_times_mean_free_path_1e-16_ohm_m2": 24.7}, "ground_state": {"method": "r²SCAN", "program": "dft", "energy_above_hull_meV_per_atom": 0, "magnetic_order": "none"}, "notes_on_the_results": {"notes": ["On their own k-mesh, these sums have 0.60 states per eV and atom at the Fermi level."]}, "run_times": {"this_property": ["r²SCAN single point with band energies, 3 runs (5 atoms, 500 k-points): from 17 s (bands at 28 k-points) to 21 s (bands at 70 k-points) on 4 vCPUs (Intel Xeon), summing to 56 s.", "r²SCAN single point with band energies, 4 runs (5 atoms, 500 k-points): from 7 s to 12 s (both of those: bands at 320 k-points) on 16 vCPUs, summing to 36 s.", "BoltzTraP2, band interpolation and Boltzmann transport, 4 runs (5 atoms, 4 bands): from 3 s (28 irreducible k-points) to 7 s (385 irreducible k-points) on 4 vCPUs (AMD EPYC), summing to 20 s.", "Together these used 15 vCPU-minutes."]}}